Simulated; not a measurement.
{"formula": "Nb6CoRu", "space_group": "Pm-3", "property": "electric field gradients and quadrupole couplings", "method": {"name": "r²SCAN", "program": "dft", "known_error": "In our tests on 74 crystals, none a known magnet or with a U, 83 quadrupole couplings lay typically 10% from the measured ones, but small ones can be far off, and in four salts with nearly degenerate d orbitals Fe's Mössbauer splittings were mostly 1.6 to 3 times too large."}, "notes": ["The gradients are for atoms at rest. Vzz is the tensor's principal value of largest size. A coupling is the size of eQVzz/h, for the isotope's tabulated quadrupole moment Q (Stone, IAEA, INDC(NDS)-0833, 2021).", "The remaining notes are on the crystal's structure and ground state.", "r²SCAN puts the magnetic metals Cr, Fe and Co too low in energy beside many of their compounds, so one that has been made can seem unstable, most of all where that element is among its competing phases.", "r²SCAN can give a metal moments that are too large, or that the real one lacks, and can choose the wrong order."], "caution": "Some of these results are doubtful; see the notes after them.", "structure": {"cell": {"a": 5.11}, "sites": [["Nb", "6f", 0.25, 0, 0.5], ["Co", "1a", 0, 0, 0], ["Ru", "1b", 0.5, 0.5, 0.5]], "relaxed_in": "r²SCAN", "starting_structure": "a guess, made by putting other elements into a structure that a learned potential had relaxed, and scaling its cell"}, "values": {"sites": {"Nb": {"Vzz_1e21_V_per_m2": 13.3, "asymmetry": 0.34, "Vzz_axis": "along ⟨100⟩ (towards a neighbouring Nb)", "isotope": "93Nb", "quadrupole_coupling_size_MHz": 103, "highest_NQR_line_MHz": 17.0}, "Co": {"Vzz_1e21_V_per_m2": -0.6, "asymmetry": 0.52, "isotope": "59Co", "quadrupole_coupling_size_MHz": 6.09, "highest_NQR_line_MHz": 1.27}, "Ru": {"Vzz_1e21_V_per_m2": null}}}, "ground_state": {"method": "r²SCAN", "program": "dft", "energy_above_hull_meV_per_atom": 41, "magnetic_order": "antiferromagnetic"}, "notes_on_the_results": {"notes": ["In 10²¹ V/m², Vzz comes out as −0.21 (asymmetry 0.14) at Ru. That isn't given as a value, since it changes much with the k-points.", "By Löwdin's projections, Nb's d orbitals hold 4.34 electrons, and dxy + dx²−y² − (dxz + dyz)/2 − dz² is −0.34, with z along the axis of Vzz. These counts move charge from anions to cations, so they compare only between sites with like neighbours, and to about 0.03 electron. A positive imbalance makes Vzz more positive, but uneven p orbitals, which aren't counted, often outweigh it.", "At Co, a coarser mesh of k-points may change the gradient by up to a quarter, or by 0.04 × 10²¹ V/m² where it is small.", "The gradients are those of the magnetic state, whose order, uneven filling of the orbitals or slight distortion can give a site a gradient or an asymmetry that the structure's symmetry forbids. Where it makes a site's atoms differ, the largest is given. Vzz runs from +12.2 to +13.3 at Nb. An NQR line leaves out the hyperfine field of that order, which would split it."]}, "run_times": {"this_property": ["r²SCAN single point with electric field gradients, 2 runs (16 atoms, spin-polarised): 38 s (320 k-points) and 67 s (700 k-points) on 16 vCPUs (AMD EPYC).", "r²SCAN single point (16 atoms, 320 k-points, spin-polarised): 60 s on 16 vCPUs (AMD EPYC).", "Together these used 44 vCPU-minutes."]}}